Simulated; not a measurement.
{"formula": "Sr2NiMoO6", "space_group": "I4/m", "property": "Bader charges", "method": {"name": "r²SCAN+U (U = 2.4 eV on Ni and 2.7 eV on Mo), with Bader's analysis of the density", "program": "our DFT code", "known_error": "In our tests on over 100 crystals, our DFT code's and VASP's mean charges of an element differed by 0.01 e in the median, and by about 0.3 e at most, in perchlorates, where our DFT code's match a calculation with all the electrons."}, "notes": ["A Bader charge is not an oxidation state: in a salt it's usually smaller, and in an alloy it also counts how the atoms share the space.", "Our own script averages the atoms' charges, and gives any maximum of the density on a bond between two like atoms of a non-metal or metalloid to those atoms.", "The remaining notes are on the crystal's structure and ground state.", "In our tests on oxides of divalent Mn or Ni, the gap in r²SCAN with a U was mostly too narrow, by up to 1.8 eV.", "r²SCAN+U can choose the wrong magnetic order, or give one to a crystal that really has none."], "values": {"mean_charges_e": {"Sr": 1.64, "Ni": 1.38, "Mo": 2.88, "O": -1.26}, "mean_basin_volumes_Å3": {"Sr": 15.6, "Ni": 8.4, "Mo": 8.1, "O": 12.4}}, "structure": {"cell": {"a": 5.541, "c": 7.948}, "sites": [["Sr", "4d", 0, 0.5, 0.25], ["Ni", "2a", 0, 0, 0], ["Mo", "2b", 0, 0, 0.5], ["O", "4e", 0, 0, 0.2589], ["O", "8h", 0.2228, 0.2949, 0]], "relaxed_in": "r²SCAN+U (U = 2.4 eV on Ni and 2.7 eV on Mo)", "starting_structure": "a measured one from the Crystallography Open Database"}, "ground_state": {"method": "r²SCAN+U", "program": "our DFT code", "energy_above_hull_meV_per_atom": 0, "magnetic_order": "antiferromagnetic"}, "run_times": {"this_property": ["Our DFT code, r²SCAN+U single point with Bader charges (20 atoms, 256 k-points, spin-polarised): 49 s on 16 vCPUs (AMD EPYC)."]}}